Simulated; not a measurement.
{"series": "GaN with 16 Lu on cation sites, in a cell of 48 formula units, as a film", "what_changes": "the strain", "about": "These values are gathered from the members' own records, and the series may have further members that aren't given here. A pair of members is compared in the methods that have both. The methods disagree on it if two put it in opposite orders, each by more than any stated margin, and it's otherwise too close to tell if one is within that margin. Signs are counted likewise. A percentage is null where the mean size is within the margin. Agreement between methods doesn't show that they're right.", "quantities": [{"quantity": "the wurtzite phase's gap, in eV", "methods_and_checks": ["DFT, from structures that the learned potential PET-MAD proposed. Each semilocal functional has its own relaxations, and any other method is a single point on those of r²SCAN+rVV10. A film is a bulk cell, strained from its own composition's stress-free wurtzite phase. The gap counts a defect's level. The nearest checks against measurements follow. The HSE06 gap, against AlScN, AlBN, AlYN and ZnMgO films: 12% off on 13 values (mark 10%); the changes are 39% off; 7 of 8 go the right way. This missed our marks."], "members": [{"member": "-3%", "r²SCAN+rVV10": 2.58, "r²SCAN": 2.59, "PBEsol": 2.14, "LDA": 2.33, "HSE06": 3.4}, {"member": "-2%", "r²SCAN+rVV10": 2.56, "r²SCAN": 2.57, "PBEsol": 2.12, "LDA": 2.31, "HSE06": 3.39}, {"member": "-1%", "r²SCAN+rVV10": 2.53, "r²SCAN": 2.53, "PBEsol": 2.08, "LDA": 2.28, "HSE06": 3.36}, {"member": "0%", "r²SCAN+rVV10": 2.42, "r²SCAN": 2.42, "PBEsol": 1.99, "LDA": 2.2, "HSE06": 3.22}, {"member": "1%", "r²SCAN+rVV10": 2.27, "r²SCAN": 2.28, "PBEsol": 1.85, "LDA": 2.05, "HSE06": 3.07}, {"member": "2%", "r²SCAN+rVV10": 2.11, "r²SCAN": 2.12, "PBEsol": 1.7, "LDA": 1.89, "HSE06": 2.91}, {"member": "3%", "r²SCAN+rVV10": 1.94, "r²SCAN": 1.96, "PBEsol": 1.53, "LDA": 1.72, "HSE06": 2.75}], "agreement": {"margin": 0.03, "all methods": {"on_each_member's_sign": {"agree": 7, "disagree": 0}, "on_each_pair's_order": {"agree": 19, "disagree": 0, "too_close_to_tell": 2}}, "r²SCAN against r²SCAN+rVV10": {"on_each_member's_sign": {"agree": 7, "disagree": 0}, "on_each_pair's_order": {"agree": 19, "disagree": 0, "too_close_to_tell": 2}, "mean_difference": 0.00857, "mean_absolute_difference_as_percent_of_the_mean_size": 0.4, "mean_absolute_difference_in_changes_between_members_as_percent_of_their_mean_size": 2.6}, "PBEsol against r²SCAN+rVV10": {"on_each_member's_sign": {"agree": 7, "disagree": 0}, "on_each_pair's_order": {"agree": 19, "disagree": 0, "too_close_to_tell": 2}, "mean_difference": -0.429, "mean_absolute_difference_as_percent_of_the_mean_size": 18.3, "mean_absolute_difference_in_changes_between_members_as_percent_of_their_mean_size": 6.5}, "LDA against r²SCAN+rVV10": {"on_each_member's_sign": {"agree": 7, "disagree": 0}, "on_each_pair's_order": {"agree": 19, "disagree": 0, "too_close_to_tell": 2}, "mean_difference": -0.233, "mean_absolute_difference_as_percent_of_the_mean_size": 9.9, "mean_absolute_difference_in_changes_between_members_as_percent_of_their_mean_size": 5.8}, "HSE06 against r²SCAN+rVV10": {"on_each_member's_sign": {"agree": 7, "disagree": 0}, "on_each_pair's_order": {"agree": 19, "disagree": 0, "too_close_to_tell": 2}, "mean_difference": 0.813, "mean_absolute_difference_as_percent_of_the_mean_size": 34.7, "mean_absolute_difference_in_changes_between_members_as_percent_of_their_mean_size": 5.5}}}, {"quantity": "the barrier to uniform reversal by the layered hexagonal structure, in meV per formula unit", "methods_and_checks": ["DFT, from structures that the learned potential PET-MAD proposed. Each semilocal functional has its own relaxations, and any other method is a single point on those of r²SCAN+rVV10. A film is a bulk cell, strained from its own composition's stress-free wurtzite phase. A barrier is its top over the starting state, so it leaves out the larger climb from any lower structure on the way. Barriers have no measured values. The nearest checks against measurements follow, for r²SCAN+rVV10. The steepest slope of a uniform reversal's energy against its polarisation, in stress-free cells, against alloy films' coercive fields: 4.0 times as large on 9 values (mark 50%). This missed our marks. In clamped AlScN it's 6 times. Films switch by nuclei and moving walls. That slope's relative changes, against those of coercive fields: the changes are 39% off; 12 of 14 go the right way. This met our marks."], "members": [{"member": "-3%", "r²SCAN+rVV10": 483.5, "r²SCAN": 466.5, "PBEsol": 457.6, "LDA": 484.0, "HSE06": 474.4}, {"member": "-2%", "r²SCAN+rVV10": 446.8, "r²SCAN": 434.6, "PBEsol": 424.0, "LDA": 447.4, "HSE06": 447.0}, {"member": "-1%", "r²SCAN+rVV10": 395.3, "r²SCAN": 390.3, "PBEsol": 375.4, "LDA": 394.3, "HSE06": 406.7}, {"member": "0%", "r²SCAN+rVV10": 342.3, "r²SCAN": 342.1, "PBEsol": 323.5, "LDA": 338.0, "HSE06": 358.5}, {"member": "1%", "r²SCAN+rVV10": 293.5, "r²SCAN": 296.8, "PBEsol": 275.5, "LDA": 286.3, "HSE06": 312.5}, {"member": "2%", "r²SCAN+rVV10": 249.7, "r²SCAN": 255.6, "PBEsol": 232.5, "LDA": 240.2, "HSE06": 270.6}, {"member": "3%", "r²SCAN+rVV10": 210.5, "r²SCAN": 218.2, "PBEsol": 193.9, "LDA": 199.3, "HSE06": 232.6}], "agreement": {"margin": 2.0, "all methods": {"on_each_member's_sign": {"agree": 7, "disagree": 0}, "on_each_pair's_order": {"agree": 21, "disagree": 0}}, "r²SCAN against r²SCAN+rVV10": {"on_each_member's_sign": {"agree": 7, "disagree": 0}, "on_each_pair's_order": {"agree": 21, "disagree": 0}, "mean_difference": -2.5, "mean_absolute_difference_as_percent_of_the_mean_size": 2.1, "mean_absolute_difference_in_changes_between_members_as_percent_of_their_mean_size": 9.0}, "PBEsol against r²SCAN+rVV10": {"on_each_member's_sign": {"agree": 7, "disagree": 0}, "on_each_pair's_order": {"agree": 21, "disagree": 0}, "mean_difference": -19.9, "mean_absolute_difference_as_percent_of_the_mean_size": 5.7, "mean_absolute_difference_in_changes_between_members_as_percent_of_their_mean_size": 3.1}, "LDA against r²SCAN+rVV10": {"on_each_member's_sign": {"agree": 7, "disagree": 0}, "on_each_pair's_order": {"agree": 21, "disagree": 0}, "mean_difference": -4.59, "mean_absolute_difference_as_percent_of_the_mean_size": 1.4, "mean_absolute_difference_in_changes_between_members_as_percent_of_their_mean_size": 4.7}, "HSE06 against r²SCAN+rVV10": {"on_each_member's_sign": {"agree": 7, "disagree": 0}, "on_each_pair's_order": {"agree": 21, "disagree": 0}, "mean_difference": 11.5, "mean_absolute_difference_as_percent_of_the_mean_size": 4.1, "mean_absolute_difference_in_changes_between_members_as_percent_of_their_mean_size": 10.8}}}, {"quantity": "the barrier on the lowest free path found, in meV per formula unit", "methods_and_checks": ["DFT, from structures that the learned potential PET-MAD proposed. Each semilocal functional has its own relaxations, and any other method is a single point on those of r²SCAN+rVV10. A film is a bulk cell, strained from its own composition's stress-free wurtzite phase. A barrier is its top over the starting state, so it leaves out the larger climb from any lower structure on the way. On a free path the rows of atoms needn't reverse in step, so its barrier depends on the cell's size. The main method is r²SCAN+rVV10. The other methods have only the saddle that is highest in the main one. Barriers have no measured values. The nearest checks against measurements follow, for r²SCAN+rVV10. The steepest slope of a uniform reversal's energy against its polarisation, in stress-free cells, against alloy films' coercive fields: 4.0 times as large on 9 values (mark 50%). This missed our marks. In clamped AlScN it's 6 times. Films switch by nuclei and moving walls. That slope's relative changes, against those of coercive fields: the changes are 39% off; 12 of 14 go the right way. This met our marks."], "members": [{"member": "-3%", "r²SCAN+rVV10": 80.8, "r²SCAN": 71.0, "PBEsol": 74.7, "LDA": 83.5, "HSE06": 60.7}, {"member": "-2%", "r²SCAN+rVV10": 77.0, "r²SCAN": 70.4, "PBEsol": 72.1, "LDA": 78.7, "HSE06": 63.0}, {"member": "-1%", "r²SCAN+rVV10": 79.4, "r²SCAN": 74.3, "PBEsol": 74.7, "LDA": 79.9, "HSE06": 69.9}, {"member": "0%", "r²SCAN+rVV10": 74.0, "r²SCAN": 68.8, "PBEsol": 69.8, "LDA": 75.3, "HSE06": 63.4}, {"member": "1%", "r²SCAN+rVV10": 70.8, "r²SCAN": 66.1, "PBEsol": 66.7, "LDA": 71.8, "HSE06": 61.7}, {"member": "2%", "r²SCAN+rVV10": 67.0, "r²SCAN": 63.0, "PBEsol": 63.0, "LDA": 67.7, "HSE06": 59.6}, {"member": "3%", "r²SCAN+rVV10": 62.6, "r²SCAN": 59.4, "PBEsol": 58.9, "LDA": 62.9, "HSE06": 57.0}], "agreement": {"margin": 2.0, "all methods": {"on_each_member's_sign": {"agree": 7, "disagree": 0}, "on_each_pair's_order": {"agree": 12, "disagree": 3, "too_close_to_tell": 6}}, "r²SCAN against r²SCAN+rVV10": {"on_each_member's_sign": {"agree": 7, "disagree": 0}, "on_each_pair's_order": {"agree": 18, "disagree": 0, "too_close_to_tell": 3}, "mean_difference": -5.51, "mean_absolute_difference_as_percent_of_the_mean_size": 7.5, "mean_absolute_difference_in_changes_between_members_as_percent_of_their_mean_size": 29.8}, "PBEsol against r²SCAN+rVV10": {"on_each_member's_sign": {"agree": 7, "disagree": 0}, "on_each_pair's_order": {"agree": 20, "disagree": 0, "too_close_to_tell": 1}, "mean_difference": -4.53, "mean_absolute_difference_as_percent_of_the_mean_size": 6.2, "mean_absolute_difference_in_changes_between_members_as_percent_of_their_mean_size": 11.2}, "LDA against r²SCAN+rVV10": {"on_each_member's_sign": {"agree": 7, "disagree": 0}, "on_each_pair's_order": {"agree": 19, "disagree": 0, "too_close_to_tell": 2}, "mean_difference": 1.17, "mean_absolute_difference_as_percent_of_the_mean_size": 1.6, "mean_absolute_difference_in_changes_between_members_as_percent_of_their_mean_size": 11.9}, "HSE06 against r²SCAN+rVV10": {"on_each_member's_sign": {"agree": 7, "disagree": 0}, "on_each_pair's_order": {"agree": 13, "disagree": 2, "too_close_to_tell": 6}, "mean_difference": -10.9, "mean_absolute_difference_as_percent_of_the_mean_size": 14.9, "mean_absolute_difference_in_changes_between_members_as_percent_of_their_mean_size": 68.0}}}, {"quantity": "the polarisation that reverses by the layered hexagonal structure, in μC/cm²", "methods_and_checks": ["DFT, from structures that the learned potential PET-MAD proposed. Each semilocal functional has its own relaxations, and any other method is a single point on those of r²SCAN+rVV10. A film is a bulk cell, strained from its own composition's stress-free wurtzite phase. The nearest checks against measurements follow, for r²SCAN+rVV10. The polarisation, against the remanent one of AlScN, AlBN, AlYN, AlGdN, GaScN and ZnMgO films: 7% off on 15 values (mark 10%); the changes are 37% off; 6 of 6 go the right way. This met our marks."], "members": [{"member": "-3%", "r²SCAN+rVV10": 126.3, "r²SCAN": 125.7, "PBEsol": 126.3, "LDA": 129.0}, {"member": "-2%", "r²SCAN+rVV10": 121.5, "r²SCAN": 121.1, "PBEsol": 121.6, "LDA": 124.1}, {"member": "-1%", "r²SCAN+rVV10": 116.6, "r²SCAN": 116.3, "PBEsol": 116.8, "LDA": 119.1}, {"member": "0%", "r²SCAN+rVV10": 111.5, "r²SCAN": 111.4, "PBEsol": 111.7, "LDA": 113.8}, {"member": "1%", "r²SCAN+rVV10": 106.1, "r²SCAN": 106.2, "PBEsol": 106.4, "LDA": 108.2}, {"member": "2%", "r²SCAN+rVV10": 100.5, "r²SCAN": 100.9, "PBEsol": 100.8, "LDA": 102.3}, {"member": "3%", "r²SCAN+rVV10": 94.9, "r²SCAN": 95.6, "PBEsol": 95.1, "LDA": 96.4}], "agreement": {"margin": 0.3, "all methods": {"on_each_member's_sign": {"agree": 7, "disagree": 0}, "on_each_pair's_order": {"agree": 21, "disagree": 0}}, "r²SCAN against r²SCAN+rVV10": {"on_each_member's_sign": {"agree": 7, "disagree": 0}, "on_each_pair's_order": {"agree": 21, "disagree": 0}, "mean_difference": -0.0286, "mean_absolute_difference_as_percent_of_the_mean_size": 0.3, "mean_absolute_difference_in_changes_between_members_as_percent_of_their_mean_size": 4.0}, "PBEsol against r²SCAN+rVV10": {"on_each_member's_sign": {"agree": 7, "disagree": 0}, "on_each_pair's_order": {"agree": 21, "disagree": 0}, "mean_difference": 0.186, "mean_absolute_difference_as_percent_of_the_mean_size": 0.2, "mean_absolute_difference_in_changes_between_members_as_percent_of_their_mean_size": 0.9}, "LDA against r²SCAN+rVV10": {"on_each_member's_sign": {"agree": 7, "disagree": 0}, "on_each_pair's_order": {"agree": 21, "disagree": 0}, "mean_difference": 2.21, "mean_absolute_difference_as_percent_of_the_mean_size": 2.0, "mean_absolute_difference_in_changes_between_members_as_percent_of_their_mean_size": 3.8}}}]}